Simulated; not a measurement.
{"formula": "Pd6Ag3Ga", "space_group": "P2_1/m", "property": "electric field gradients and quadrupole couplings", "method": {"name": "r²SCAN", "program": "our DFT code", "known_error": "In our tests on 74 crystals, 83 quadrupole couplings of various elements lay typically 10% from the measured ones, and within 25% four times in five, though small ones can be far off."}, "notes": ["The gradients are for atoms at rest. Vzz is the tensor's principal value of largest size. A coupling is the size of eQVzz/h, for the isotope's tabulated quadrupole moment Q (Stone, IAEA, INDC(NDS)-0833, 2021). A site's number counts its element's sites in the structure's order."], "caution": "Some of these results are doubtful; see the notes after them.", "structure": {"cell": {"a": 8.487, "b": 4.094, "c": 8.974, "beta": 94.86}, "sites": [["Pd", "2e", 0.0441, 0.25, 0.3919], ["Pd", "2e", 0.1559, 0.25, 0.6877], ["Pd", "2e", 0.2191, 0.25, 0.989], ["Pd", "2e", 0.4514, 0.25, 0.598], ["Pd", "2e", 0.6534, 0.25, 0.2039], ["Pd", "2e", 0.8812, 0.25, 0.8282], ["Ag", "2e", 0.3426, 0.25, 0.2895], ["Ag", "2e", 0.5547, 0.25, 0.9039], ["Ag", "2e", 0.7532, 0.25, 0.5121], ["Ga", "2e", 0.9338, 0.25, 0.1236]], "relaxed_in": "r²SCAN", "starting_structure": "a calculated one from the Alexandria database"}, "values": {"sites": {"Pd1": {"Vzz_1e21_V_per_m2": 2.92, "asymmetry": 0.43, "isotope": "105Pd", "quadrupole_coupling_size_MHz": 46.6, "highest_NQR_line_MHz": 13.5}, "Pd2": {"Vzz_1e21_V_per_m2": -1.4, "asymmetry": 0.15, "isotope": "105Pd", "quadrupole_coupling_size_MHz": 22.4, "highest_NQR_line_MHz": 6.69}, "Pd3": {"Vzz_1e21_V_per_m2": -2.99, "asymmetry": 0.77, "isotope": "105Pd", "quadrupole_coupling_size_MHz": 47.8, "highest_NQR_line_MHz": 13.1}, "Pd4": {"Vzz_1e21_V_per_m2": 0.73, "asymmetry": 0.6, "isotope": "105Pd", "quadrupole_coupling_size_MHz": 11.7, "highest_NQR_line_MHz": 3.31}, "Pd5": {"Vzz_1e21_V_per_m2": 2.77, "asymmetry": 0.63, "isotope": "105Pd", "quadrupole_coupling_size_MHz": 44.2, "highest_NQR_line_MHz": 12.4}, "Pd6": {"Vzz_1e21_V_per_m2": 3.12, "asymmetry": 0.95, "isotope": "105Pd", "quadrupole_coupling_size_MHz": 49.9, "highest_NQR_line_MHz": 13.3}, "Ag1": {"Vzz_1e21_V_per_m2": -0.97, "asymmetry": 0.55}, "Ag2": {"Vzz_1e21_V_per_m2": -1.27, "asymmetry": 0.41}, "Ag3": {"Vzz_1e21_V_per_m2": 1.01, "asymmetry": 0.42}, "Ga": {"Vzz_1e21_V_per_m2": 2.59, "asymmetry": 0.79, "Vzz_axis": "at 58° to its shortest bond (to Pd)", "isotope": "69Ga", "quadrupole_coupling_size_MHz": 10.7, "highest_NQR_line_MHz": 5.88}}}, "ground_state": {"method": "r²SCAN", "program": "our DFT code", "energy_above_hull_meV_per_atom": 16, "magnetic_order": "none"}, "notes_on_the_results": {"notes": ["By Löwdin's projections, Ga's p orbital along the axis of Vzz holds 0.67 electrons, and the two across it 0.72 each on average. These counts move charge from anions to cations, so they compare only between sites with like neighbours, and to about 0.03 electron. In our tests an imbalance of under 0.2 electron followed the gradient poorly.", "The gradient at Pd1, Pd2, Pd3, Pd4, Pd5 and Pd6 is what is left of large parts that cancel. In our repeats of gradients over 0.3 × 10²¹ V/m² that passed our other checks, our DFT code's and VASP's sizes differed by over a quarter at 3 of 36 sites of Pd and 12 of 55 of Pt.", "At Pd1, Pd2, Pd3, Pd4, Pd5, Pd6, Ag1, Ag2 and Ag3, a coarser mesh of k-points may change the gradient by up to a quarter, or by 0.04 × 10²¹ V/m² where it is small.", "Where the asymmetry is near 1, Vzz's sign and axis say little."]}, "run_times": {"this_property": ["Our DFT code, r²SCAN single point with electric field gradients, 2 runs (20 atoms): 15 s (300 k-points) and 99 s (616 k-points) on 16 vCPUs.", "Our DFT code, r²SCAN single point (20 atoms, 300 k-points): 25 s on 16 vCPUs (AMD EPYC).", "Together these used 37 vCPU-minutes."]}}